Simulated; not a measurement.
{"formula": "Ba3Tb2O5Cl2", "space_group": "I4/mmm", "property": "vacancy", "of": {"defect": "Ba vacancy", "charge": 0}, "method": {"name": "r²SCAN supercell, relaxed in a fixed cell", "program": "our DFT code", "known_error": "In 25 pure metals the vacancy's energy was 0.3 eV from the measured one on average and up to 1.1 eV off, and five vacancies other than O's in compounds with a gap were 0.2 to 1.1 eV too low; no alloy or metallic compound was checked, and of magnetic compounds only two oxides, whose O vacancies were 0.3 and 0.9 eV too high."}, "notes": ["Only the neutral defect was calculated, though in a crystal with a gap a charged one may cost less.", "An element's sites are numbered in the order in which the structure lists them.", "The remaining notes are on the crystal's structure and ground state.", "Tb is calculated as trivalent, with its 4f electrons held in the core, so their moment and levels are left out. Its PAW file is pslibrary's, regenerated with an added f projector that was set by agreement with VASP.", "Tb's filled 4f level can really lie above the anions' bands, and narrow the gap greatly.", "The gap in r²SCAN is usually too narrow, unless a real 4f level lies inside it."], "structure": {"cell": {"a": 4.444, "c": 24.975}, "sites": [["Ba", "2a", 0, 0, 0], ["Ba", "4e", 0, 0, 0.162], ["Tb", "4e", 0, 0, 0.4141], ["O", "2b", 0, 0, 0.5], ["O", "8g", 0, 0.5, 0.0975], ["Cl", "4e", 0, 0, 0.2944]], "relaxed_in": "r²SCAN", "starting_structure": "a calculated one from the Open Quantum Materials Database"}, "values": {"formation_energy_with_its_atom_put_in_its_element_eV": null, "element_as": null, "change_of_net_moment_without_4f_moments_muB": null}, "ground_state": {"method": "r²SCAN", "program": "our DFT code", "energy_above_hull_meV_per_atom": 6, "magnetic_order_without_4f_moments": "none"}, "notes_on_the_results": {"notes": ["Its energy isn't settled. The crystal itself has a lower form, into which the defect lets it relax. With the atom put back, the supercell of 108 atoms relaxes to 2 meV per atom under the crystal, or 0.24 eV in all. There O has moved furthest, by 0.59 Å, and to within 0.1 Å the space group is I4/mmm. In a supercell of 108 atoms that repeats every 13.3 Å, the calculation gave 7.01 eV for the vacancy on Ba1, against bcc Ba (space group Im-3m). That is after 0.39 eV was taken off, by an estimate, for electrons or holes that crowd the bands. The vacancy is set against the supercell relaxed without it, which lies 0.24 eV under the undistorted crystal. A lone vacancy's energy in this crystal may be very different, so nothing here counts as a value. A learned potential (PET-OMat) finds the crystal itself ready to distort, as DFT does, so DFT started from the undistorted crystal. There was no general search for other minima, and one may be lower. Six further starting structures for DFT had a new bond between two of the vacancy's anions. Those gave no clearly lower form."]}, "run_times": {"this_property": ["The learned potential PET-OMat, relaxations of a supercell with a vacancy (107 atoms, 2 defect positions): 2.3 min on 16 vCPUs (AMD EPYC).", "Our DFT code, r²SCAN relaxation in a fixed cell, 13 runs (4 k-points): from 42 s (108 atoms, 6 steps) to 3.5 min (107 atoms, 13 steps) on 16 vCPUs (Intel Xeon), summing to 24 min.", "Our DFT code, r²SCAN single point, 18 runs: from 25 s (108 atoms, 2×2×2 k-mesh) to 3.3 min (107 atoms, 4 k-points, spin-polarised) on 16 vCPUs (Intel Xeon), summing to 27 min.", "Our DFT code, r²SCAN single point, 2 runs (12 atoms): 7 s (36 k-points) and 9 s (72 k-points) on 4 vCPUs (Intel Xeon).", "Together these used 14 vCPU-hours.", "Its runs, timed or not, include those on the perfect crystal, but not any shared ones behind its element's energy."]}}